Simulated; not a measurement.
{"subject": "Segregation of Si to the coherent interface of Cu(111) with two sheets of h-BN", "series": ["Guests at the coherent interface of Cu(111) with two sheets of h-BN, in which the guest changes", "Si at the interfaces of Cu (fcc), in which the other material or the faces that meet changes"], "method": "Plane-wave PAW r²SCAN+rVV10, at a cutoff of 510 eV, with no spin–orbit coupling, zero-point energy or entropy. The periodic cell has 132 sites and one guest for every 0.66 nm² of the interface, 8.7 Å from its images. Its size is fixed, and its second interface, whose atoms are held, is 15.4 Å away across the Cu. The learned potential PET-MAD proposed forms at the interface from 37 starts. r²SCAN+rVV10 relaxed 4 of those forms, mostly the likeliest to be lowest. The perfect crystal, in a cell of 108 sites, was searched likewise. The starts had the guest both on sites and in holes, and an atom that it replaces goes to the perfect crystal. A guest beside a vacancy wasn't tried, and a large one may lie lower there. Nor was it tried on the sites of the BN or inside that, where it may lie lower. Relaxations ran to 0.015 eV/Å, looser than the program's default, on 6 k-points with a Gaussian smearing of 0.25 eV. Each energy is a single point on 37 k-points, at a smearing of 0.15 eV, with a search for lower electronic states, extrapolated to no smearing. In those the program solves a few k-points and interpolates to the rest, which isn't its default, and the search's trials take a coarser mesh. The other cells' meshes are about as dense. The other methods are such single points on r²SCAN+rVV10's lowest structures, scaled to their own volume of Cu: rev-vdW-DF2 (480 eV, lengths × 1.0138) and RPBE+D4 (480 eV, lengths × 0.998). Neighbours are an element's atoms up to 1.25 times as far as its nearest. A segregation energy is a form's energy less that of the guest's lowest form in the perfect crystal, so a negative one means that the interface binds it. Whether the guest would dissolve or precipitate isn't tested.", "known_errors": "In our tests on 6 cases at interfaces, twice the area moved the lowest segregation energy by 0.04 eV on average (8% of the mean size, and at most 0.11 eV), and the change in the work of separation by 0.07 eV on average (8% of the mean size, and at most 0.18 eV). Harder searches on other potentials found a form over 0.05 eV lower, in the bulk or at the interface, in none of 20 random cases, and on the faces in 4 of 20. None of those tests had a compound wire or SiO2. ", "lab_check": "Too few measurements could be compared to pass or fail our segregation energies at interfaces. Against the only one, a loosely measured enthalpy at Al's interface with Al₂O₃, r²SCAN bound the guest too weakly, by 57% of the measured size.", "clean_interface": {"method": "r²SCAN+rVV10", "surface_cells_of_wire_and_partner": [1, 1], "angle_between_their_shortest_lattice_vectors_deg": 0.0, "wire_strain_percent": 0, "partner_principal_strains_percent": [0.7, 0.7], "wire_thickness_A": 15.4, "partner_thickness_A": 6.4, "wire_atoms_in_a_full_layer": 12, "wire_atoms_added_at_the_interface": 0, "wires_outer_layers": [{"atoms": 12, "spacing_from_the_partners_first_layer_A": 3.12}], "pairs_across_the_interface": {"Cu-B": {"shortest_A": 3.44}, "Cu-N": {"shortest_A": 3.13}}, "work_of_separation_J_m2": 0.53, "work_of_parting_one_layer_within_the_wire_J_m2": 3.28, "found_by": "learned potentials' searches over translations and the number of the wire's atoms, with the lowest forms relaxed in r²SCAN+rVV10. The orientation and termination were chosen, and the interface was kept sharp."}, "in_the_perfect_crystal": [{"form": "in place of Cu", "r²SCAN+rVV10": {"site_without_the_guest": {"neighbours": "12 Cu at a mean 2.52 Å", "Voronoi_volume_A3": 11.3}, "guest_to_neighbours_A": {"Cu": [2.51, 2.51, 2.51, 2.51, 2.51, 2.51, 2.51, 2.51, 2.51, 2.51, 2.51, 2.51]}, "guest_Voronoi_volume_A3": 11.2, "largest_move_of_the_host_A": 0.02, "guest_Bader_charge_e": 0.12, "guest_Hirshfeld_moment_muB": 0.0}, "rev-vdW-DF2": {"guest_Hirshfeld_moment_muB": 0.0}, "RPBE+D4": {"guest_Hirshfeld_moment_muB": 0.0}}], "at_the_interface": [{"form": "in place of Cu, 1.6 Å from the plane (the roomiest site)", "such_places_per_nm2": 18.22, "r²SCAN+rVV10": {"site_without_the_guest": {"neighbours": "9 Cu at a mean 2.51 Å, 1 N at a mean 3.13 Å and 6 B at a mean 3.85 Å", "Voronoi_volume_A3": 13.8}, "guest_to_neighbours_A": {"Cu": [2.49, 2.49, 2.49, 2.49, 2.49, 2.49, 2.49, 2.49, 2.49], "N": [3.25, 4.06, 4.06]}, "guest_Voronoi_volume_A3": 13.7, "largest_move_of_the_host_A": 0.1, "guest_Bader_charge_e": 0.02, "guest_Hirshfeld_moment_muB": 0.0, "segregation_energy_eV": -0.41}, "rev-vdW-DF2": {"guest_Hirshfeld_moment_muB": 0.0}, "RPBE+D4": {"guest_Hirshfeld_moment_muB": 0.0}}, {"form": "in place of Cu, 3.6 Å from the plane (the tightest site)", "such_places_per_nm2": 18.22, "r²SCAN+rVV10": {"site_without_the_guest": {"neighbours": "12 Cu at a mean 2.51 Å", "Voronoi_volume_A3": 11.2}, "guest_to_neighbours_A": {"Cu": [2.49, 2.5, 2.5, 2.5, 2.5, 2.5, 2.51, 2.51, 2.51, 2.51, 2.51, 2.51]}, "guest_Voronoi_volume_A3": 11.1, "largest_move_of_the_host_A": 0.05, "guest_Bader_charge_e": 0.16, "guest_Hirshfeld_moment_muB": 0.0, "segregation_energy_eV": 0.13}}, {"form": "on a site of Cu, whose atom it has pushed into a hole, 1.6 Å from the plane", "such_places_per_nm2": 18.22, "r²SCAN+rVV10": {"site_without_the_guest": {"neighbours": "9 Cu at a mean 2.51 Å, 1 N at a mean 3.13 Å and 6 B at a mean 3.85 Å", "Voronoi_volume_A3": 13.8}, "guest_to_neighbours_A": {"Cu": [2.21, 2.37, 2.4, 2.42, 2.44, 2.45, 2.49, 2.51, 2.58]}, "guest_Voronoi_volume_A3": 12.0, "largest_move_of_the_host_but_for_the_pushed_atom_A": 0.33, "guest_Bader_charge_e": 0.22, "guest_Hirshfeld_moment_muB": 0.0, "segregation_energy_eV": 0.87}}, {"form": "on a site of Cu, whose atom it has pushed into a hole, 3.6 Å from the plane", "such_places_per_nm2": 18.22, "r²SCAN+rVV10": {"site_without_the_guest": {"neighbours": "12 Cu at a mean 2.51 Å", "Voronoi_volume_A3": 11.2}, "guest_to_neighbours_A": {"Cu": [2.33, 2.43, 2.47, 2.47, 2.49, 2.49, 2.49, 2.49, 2.56, 2.57, 2.58, 2.58]}, "guest_Voronoi_volume_A3": 10.9, "largest_move_of_the_host_but_for_the_pushed_atom_A": 0.31, "guest_Bader_charge_e": 0.18, "guest_Hirshfeld_moment_muB": 0.0, "segregation_energy_eV": 1.33}}], "lowest_form": {"segregation_energy_eV": {"r²SCAN+rVV10": -0.41, "rev-vdW-DF2": -0.34, "RPBE+D4": -0.31}, "agreement": "The methods agree on the sign. In r²SCAN+rVV10, rev-vdW-DF2 and RPBE+D4 the interface binds the guest. They span 0.10 eV, or 24% of the largest."}, "cohesion": {"method": "The cell is parted between its two materials by 13 Å of vacuum, with a dipole correction, and relaxed. The change in the work of separation is the guest's energy on the faces less that in its lowest form at the interface (Rice and Wang's measure), so a positive one strengthens it and a negative one embrittles it. This is ideal brittle parting, with no plasticity, and it matters only as far as the guest gathers there. r²SCAN+rVV10 relaxed 3 of the potential's forms on the faces. The two materials stay joined at the cell's second interface.", "lab_check": "This sort missed its lab check, of the sign of a guest's effect on adhesion. With the guest in the lowest form that counted on either face, r²SCAN (in some cases r²SCAN+rVV10) had the right sign in 12 of 13 cases where it lowers a measured adhesion, and in 6 of 11 where it raises one (3 of 11 before we found values on oxides' faces unsound, and stopped counting them). With the guest kept on the wire's face those were 9 of 13 and 9 of 11. Most of the measurements are loose, and a bare face can be far more reactive than a real one.", "with_the_guest_on_the_face_of_the_wire": {"form": "in place of Cu, in the outermost plane of the face of Cu", "r²SCAN+rVV10": {"site_without_the_guest": {"neighbours": "9 Cu at a mean 2.51 Å"}, "guest_to_neighbours_A": {"Cu": [2.49, 2.49, 2.49, 2.49, 2.49, 2.49, 2.54, 2.54, 2.54]}, "largest_move_of_the_host_A": 0.05, "guest_Bader_charge_e": 0.02, "guest_Hirshfeld_moment_muB": 0.0, "change_in_work_function_eV": 0.0, "segregation_energy_eV": -0.47}, "rev-vdW-DF2": {"guest_Hirshfeld_moment_muB": 0.0}, "RPBE+D4": {"guest_Hirshfeld_moment_muB": 0.0}, "change_in_work_of_separation_eV_per_guest": {"r²SCAN+rVV10": -0.06, "rev-vdW-DF2": -0.01, "RPBE+D4": -0.08}, "at_this_coverage": {"r²SCAN+rVV10": {"J_m2": -0.01, "percent_of_the_clean_work": -2.8}}, "agreement": "In r²SCAN+rVV10 and RPBE+D4 it lowers the work of separation of the interface. In rev-vdW-DF2 the value is within 0.05 eV of zero. They span 0.07 eV, or 88% of the largest."}, "with_the_guest_on_the_face_of_the_other_material": {"form": "added, 2.3 Å beyond the outermost plane of the face of BN", "r²SCAN+rVV10": {"guest_to_neighbours_A": {"N": [2.17], "B": [2.71, 2.71, 2.71]}, "largest_move_of_the_host_A": 0.15, "guest_Bader_charge_e": 0.15, "guest_Hirshfeld_moment_muB": 1.44, "change_in_work_function_eV": 0.64, "segregation_energy_eV": 4.45}, "rev-vdW-DF2": {"guest_Hirshfeld_moment_muB": 1.42}, "RPBE+D4": {"guest_Hirshfeld_moment_muB": 1.43}, "change_in_work_of_separation_eV_per_guest": {"r²SCAN+rVV10": 4.86, "rev-vdW-DF2": 4.44, "RPBE+D4": 4.79}, "at_this_coverage": {"r²SCAN+rVV10": {"J_m2": 1.18, "percent_of_the_clean_work": 223.1}}, "agreement": "The methods agree on the sign. In r²SCAN+rVV10, rev-vdW-DF2 and RPBE+D4 it raises the work of this parting, which isn't the easiest. They span 0.42 eV, or 9% of the largest."}}, "structure": {"about": "The lowest form at the interface, relaxed in r²SCAN+rVV10, in Å, from the guest outwards. The interface is normal to z.", "cell": [[7.552, 4.36, 0.0], [-7.552, 4.36, 0.0], [-1.259, 0.727, 21.776]], "atoms": "Si 0.00 0.00 0.00; Cu -2.49 0.00 0.05; Cu -1.24 2.15 0.05; Cu 2.49 0.00 0.05; Cu 1.24 -2.16 0.05; Cu 1.25 2.16 0.05; Cu -1.24 -2.16 0.05; Cu -1.25 0.72 -2.03; Cu 1.26 0.72 -2.03; Cu 0.00 -1.45 -2.03; N 0.01 0.00 3.25; B -1.25 0.72 3.20; B 0.01 -1.46 3.20; B 1.26 0.72 3.20; Cu 0.00 2.91 -2.01; Cu -2.52 -1.46 -2.01; Cu 2.53 -1.46 -2.01; N -2.51 0.00 3.19; N -1.25 2.18 3.19; N -1.25 -2.18 3.19; N 1.27 2.18 3.19; N 1.27 -2.18 3.19; N 2.52 0.00 3.19; B -2.51 -1.46 3.17; B 0.01 2.90 3.17; B 2.52 -1.46 3.17; Cu -3.77 0.72 -1.99; Cu 2.52 2.90 -1.99; Cu -1.25 -3.63 -1.99; Cu 3.77 0.72 -1.99; Cu 1.26 -3.63 -1.99; Cu 0.01 1.45 -4.08; Cu -1.26 -0.73 -4.08; Cu 1.27 -0.73 -4.08; Cu 0.00 4.36 0.04; Cu -3.77 -2.18 0.04; Cu 3.77 -2.18 0.03; B -3.77 0.72 3.16; B -2.51 2.90 3.16; B -1.25 -3.64 3.17; B 2.52 2.90 3.17; Cu -2.51 1.45 -4.05; B 3.78 0.72 3.16; Cu 2.53 1.45 -4.05; Cu 0.01 -2.92 -4.05; Cu -5.03 0.00 0.04; Cu 5.04 0.00 0.04; N -3.77 2.18 3.17; N -3.77 -2.18 3.17; Cu -3.77 -0.73 -4.04; Cu 1.27 3.63 -4.04; Cu 3.78 -0.73 -4.04; Cu 2.52 -2.91 -4.04; Cu 5.04 -1.46 -1.99; N -5.03 0.00 3.16; N 5.04 0.00 3.16; Cu 0.00 0.00 -6.12; B 0.01 -0.01 6.42; N -1.25 0.72 6.41; N 1.27 0.72 6.41; N 0.01 -1.46 6.41; Cu -1.26 2.18 -6.11; Cu -2.52 0.00 -6.11; Cu 1.27 2.18 -6.11; Cu -1.25 -2.19 -6.11; Cu 2.53 0.00 -6.11; Cu 1.26 -2.19 -6.11; Cu 5.04 1.45 -4.04; B -1.25 2.17 6.42; B -2.50 -0.01 6.42; B 1.27 2.17 6.42; B -1.25 -2.19 6.42; B 2.53 -0.01 6.42; B 1.27 -2.19 6.42; N 0.01 2.90 6.41; N -2.50 -1.46 6.41; N 2.53 -1.46 6.41; B -6.29 0.72 3.16; N -2.50 2.90 6.41; N -3.76 0.72 6.41; N 2.53 2.90 6.41; N 3.79 0.72 6.41; Cu -3.77 -2.18 -6.10; Cu 3.78 -2.18 -6.10; Cu 6.30 -0.73 -4.04; B -3.76 2.17 6.42; B 0.01 4.35 6.42; B 3.79 2.17 6.42; Cu -5.03 0.00 -6.10; Cu 5.04 0.00 -6.10; B -5.02 -0.01 6.42; B 5.05 -0.01 6.42; N -7.55 0.00 3.17; Cu -1.25 0.72 -8.17; Cu 1.27 0.72 -8.17; Cu 0.01 -1.46 -8.17; Cu 0.01 2.90 -8.16; Cu -2.51 -1.46 -8.16; Cu 2.52 -1.46 -8.16; N -6.28 0.72 6.41; Cu -3.77 0.72 -8.16; N 6.31 0.72 6.41; Cu 3.79 0.72 -8.16; Cu 1.27 -3.64 -8.16; Cu -1.25 0.72 9.53; Cu 1.27 0.72 9.53; Cu 0.01 -1.46 9.53; Cu -5.03 -1.46 -8.16; Cu 5.04 -1.46 -8.16; Cu 7.56 -0.01 -6.10; Cu 0.01 2.90 9.53; Cu -2.50 -1.46 9.53; Cu 2.53 -1.46 9.53; Cu -2.50 2.90 9.53; Cu -3.76 0.72 9.53; Cu 2.53 2.90 9.53; Cu 3.79 0.72 9.53; Cu 0.01 1.45 -10.21; Cu -1.25 -0.73 -10.21; Cu 1.27 -0.73 -10.21; Cu 6.30 0.72 -8.16; Cu -2.51 1.45 -10.21; Cu 2.53 1.45 -10.21; Cu 0.01 -2.92 -10.21; Cu -3.76 -0.73 -10.21; Cu 1.27 3.62 -10.21; Cu 3.79 -0.73 -10.21; Cu 2.53 -2.91 -10.21; Cu -6.28 0.72 9.53; Cu 6.31 0.72 9.53; Cu 5.05 1.45 -10.21; Cu 6.31 -0.74 -10.21"}, "run_times": ["r²SCAN+rVV10 stresses of the perfect crystal, for its lattice, in the DFT code (1 atoms): 5 s on 16 vCPUs (AMD EPYC).", "relaxations with the learned potential PET-MAD, which propose the guest's sites, 3 runs (108 to 132 atoms): 124 to 292 s each on 16 vCPUs (AMD EPYC, Intel Xeon).", "r²SCAN+rVV10 relaxation, 15 runs (108 to 133 atoms): 99 to 714 s each on 8 vCPUs (AMD EPYC, AMD EPYC 9755, Intel Xeon).", "r²SCAN+rVV10 single point, with a search for lower electronic states, in the DFT code, 7 runs (108 to 133 atoms): 502 to 926 s each on 16 vCPUs (AMD EPYC, AMD EPYC 9755, Intel Xeon).", "rev-vdW-DF2 stresses of the perfect crystal, for its lattice, in the DFT code (1 atoms): 6 s on 16 vCPUs (AMD EPYC).", "rev-vdW-DF2 single point, with a search for lower electronic states, in the DFT code, 3 runs (108 to 132 atoms): 297 to 844 s each on 16 vCPUs (AMD EPYC, Intel Xeon).", "RPBE+D4 stresses of the perfect crystal, for its lattice, in the DFT code (1 atoms): 6 s on 16 vCPUs (AMD EPYC).", "RPBE+D4 single point, with a search for lower electronic states, in the DFT code, 3 runs (108 to 132 atoms): 377 to 472 s each on 16 vCPUs (AMD EPYC, Intel Xeon).", "rev-vdW-DF2 single point, with a search for lower electronic states, in the DFT code, 4 runs (132 to 133 atoms): 23 to 46 s each on one H100.", "RPBE+D4 single point, with a search for lower electronic states, in the DFT code, 4 runs (132 to 133 atoms): 21 to 47 s each on one H100.", "r²SCAN+rVV10 single point, with a search for lower electronic states, in the DFT code, 3 runs (132 to 133 atoms): 53 to 99 s each on one H100.", "r²SCAN+rVV10 relaxation (133 atoms): 19 s on one H100.", "r²SCAN+rVV10 single point, with a search for lower electronic states, in the DFT code (133 atoms): 842 s on 32 vCPUs (Intel Xeon)."]}